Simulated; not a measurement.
{"formula": "K3Eu(AsO4)2", "space_group": "P2_1/m", "property": "orbital make-up of the electronic states", "method": {"name": "r²SCAN, with Löwdin's projections of the states", "program": "our DFT code", "known_error": "In our tests on 61 crystals, our DFT code and VASP agreed within 0.05 eV on a centre and 1 point on a share nine times in ten, but another choice of orbitals often changes a share by 10 to 60% of itself, and typically moves a centre by 0.1 eV, or by 0.3 for an early metal's d and 0.7 for a metal's p."}, "notes": ["Our DFT code projects the states on free atoms' orbitals, made orthogonal by Löwdin's method, and our own script averages over energy, so counts and shares are approximate.", "A shell's centre is the mean energy of the middle 80% of its filled states, over all its element's atoms, and its marks are the means around their 10% and 90% points. Its count includes its share of the bonds, so a formally empty shell has one too.", "What a shell has below the lowest energy that is counted, as in the 2s bands of N, O and F, is left out, so its count can be short.", "Energies are from the valence-band top, and states are counted down to −12 eV, or −17 for K 3p and As 4s. A shell may have gaps between its marks, so its centre is a mean and needn't be a level. Weight in a distant band can pull a mark far out, and the centre too.", "The shares of the highest filled and the lowest empty state are means over any states that are degenerate with them. Those within 0.3 eV can differ, since a flatter band nearby can outweigh that state.", "The rest of the states lies in shells that aren't named, such as most elements' outer s, or in no orbital, as between the atoms. Most metals' empty p shells aren't projected on, so their neighbours' counts and shares take in part of that weight.", "The d shell of Eu is wide enough to take in part of the neighbours' states, so its weight in the filled states can be too high.", "These states are calculated without spin–orbit coupling, which would split Eu 4f.", "The remaining notes are on the crystal's structure and ground state.", "r²SCAN puts Eu's filled 4f levels too high, which narrows the gap of a compound of divalent Eu or closes it, and its volume can be 5% too small. It also binds trivalent Eu too weakly, by about 0.6 eV for each Eu atom beyond its usual error, in our test against measurement.", "Beside the open 4f shell of trivalent Ce, Eu or Yb, the gap in r²SCAN usually opens at the 4f levels, and was 4 to 8 times too narrow in our tests on five oxides.", "r²SCAN can choose the wrong magnetic order, or give one to a crystal that really has none."], "caution": "The crystal's structure or ground state is in some doubt; see the notes after the results.", "values": {"filled_shells": {"K 3p": {"electrons_per_atom": 6.0, "centre_eV": -11.48, "lower_mark_eV": -11.8, "upper_mark_eV": -11.3}, "Eu 5d": {"electrons_per_atom": 1.2, "centre_eV": -2.9, "lower_mark_eV": -6.0, "upper_mark_eV": -1.1}, "Eu 4f": {"electrons_per_atom": 6.2, "centre_eV": -0.89, "lower_mark_eV": -1.7, "upper_mark_eV": -0.2}, "As 4s": {"electrons_per_atom": 0.5, "centre_eV": -7.73, "lower_mark_eV": -8.0, "upper_mark_eV": -7.6}, "As 4p": {"electrons_per_atom": 1.2, "centre_eV": -4.3, "lower_mark_eV": -4.7, "upper_mark_eV": -3.2}, "O 2p": {"electrons_per_atom": 5.0, "centre_eV": -1.97, "lower_mark_eV": -5.0, "upper_mark_eV": -0.5}}, "shares_within_0.3_eV_of_the_valence_band_top_percent": {"O 2p": 61, "Eu 4f": 37, "the rest": 2}, "shares_within_0.3_eV_of_the_conduction_band_bottom_percent": {"Eu 4f": 85, "O 2p": 13, "the rest": 2}, "shares_of_the_highest_filled_state_percent": {"Eu 4f": 50, "O 2p": 48, "the rest": 2}, "shares_of_the_lowest_empty_state_percent": {"Eu 4f": 89, "O 2p": 9, "the rest": 1}, "other_spins_edge_below_the_valence_band_top_eV": 0.23, "other_spins_edge_above_the_conduction_band_bottom_eV": 3.86, "top_and_bottom_have_opposite_spins": false}, "structure": {"cell": {"a": 7.526, "b": 5.898, "c": 9.788, "beta": 91.14}, "sites": [["K", "2e", 0.0052, 0.25, 0.1937], ["K", "2e", 0.308, 0.25, 0.9181], ["K", "2e", 0.8647, 0.25, 0.5861], ["Eu", "2e", 0.5091, 0.25, 0.2849], ["As", "2e", 0.3144, 0.25, 0.5731], ["As", "2e", 0.7412, 0.25, 0.9109], ["O", "2e", 0.2027, 0.25, 0.4213], ["O", "2e", 0.5304, 0.25, 0.5312], ["O", "2e", 0.674, 0.25, 0.0751], ["O", "2e", 0.9619, 0.25, 0.8987], ["O", "4f", 0.2624, 0.0184, 0.6668], ["O", "4f", 0.3431, 0.5157, 0.1673]], "relaxed_in": "r²SCAN", "starting_structure": "a guess, made by putting other elements into another crystal's structure, and relaxing or resizing it with learned potentials"}, "ground_state": {"method": "r²SCAN", "program": "our DFT code", "energy_above_hull_meV_per_atom": 0, "magnetic_order": "ferromagnetic", "kind_of_order_is_decided_in_this_method": false}, "notes_on_the_results": {"notes": ["The highest energy at which K 3p holds most of the states is −11.23 eV, and the next band begins 3.20 eV above that.", "The remaining notes are on the crystal's structure and ground state.", "The crystal's relaxation moved far from the starting structure.", "Its Eu has a moment of about 6 μB, which marks it as trivalent, or nearly so. The real trivalent ion has no moment in its ground state, since its orbital moment, which is left out here, cancels its spin. r²SCAN also puts its one empty majority-spin 4f level at or just above the Fermi level, which closes any real gap or makes it far too narrow.", "The magnetic order is undecided, since the lowest states are too close to rank with confidence."]}, "run_times": {"this_property": ["Our DFT code, r²SCAN single point with density of states (28 atoms, 60 k-points, 480-point k-mesh for the density of states, spin-polarised): 6.4 min on 16 vCPUs (Intel Xeon)."]}}